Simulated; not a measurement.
{"formula": "Zr4CoRh3", "space_group": "Pm", "property": "plasma frequency and Fermi velocity", "method": {"name": "r²SCAN", "program": "The DFT code and BoltzTraP2 26.3.1", "known_error": "In our tests on 28 metals, its plasma frequencies missed the measured ones by 13% in the median and were mostly too high, most of all in the magnets Fe and FeSn, at 1.7 and 2.6 times the measured."}, "notes": ["BoltzTraP2 interpolated the bands from 4247 irreducible k-points. The sums over the Fermi surface are at 300 K, without spin–orbit coupling. The plasma frequency is Drude's, unscreened. All electrons are taken to have one mean free path λ, which isn't calculated. Correlations that make electrons heavier are left out.", "These are the figures of the magnetic order that is given, and can change much with that order.", "The remaining notes are on the crystal's structure and ground state.", "r²SCAN puts the magnetic metals Cr, Fe and Co too low in energy beside many of their compounds, so one that has been made can seem unstable, most of all where that element is among its competing phases.", "r²SCAN can give a metal moments that are too large, or that the real one lacks, and can choose the wrong order."], "structure": {"cell": {"a": 5.236, "b": 4.42, "c": 6.104, "beta": 90.94}, "sites": [["Zr", "1a", 0, 0, 0], ["Zr", "1a", 0.2324, 0, 0.5081], ["Zr", "1b", 0.5135, 0.5, 0.1462], ["Zr", "1b", 0.7228, 0.5, 0.6573], ["Co", "1a", 0.5367, 0, 0.8732], ["Rh", "1a", 0.7, 0, 0.3775], ["Rh", "1b", 0.0395, 0.5, 0.281], ["Rh", "1b", 0.2053, 0.5, 0.7839]], "relaxed_in": "r²SCAN", "starting_structure": "a calculated one from the Open Quantum Materials Database"}, "values": {"plasma_frequency_eV": 2.47, "rms_fermi_velocity_1e5_m_per_s": 2.97, "resistivity_times_mean_free_path_1e-16_ohm_m2": 25.6, "lowest_plasma_frequency_eV": 2.26, "highest_plasma_frequency_eV": 2.65, "resistivity_times_mean_free_path_along_best_axis_1e-16_ohm_m2": 22.8, "resistivity_times_mean_free_path_along_worst_axis_1e-16_ohm_m2": 29.1}, "ground_state": {"method": "r²SCAN", "program": "dft", "energy_above_hull_meV_per_atom": 42, "magnetic_order": "antiferromagnetic"}, "notes_on_the_results": {"notes": ["The plasma frequency is 2.65 eV along b, 2.48 at 18° from the normal to the bc plane and 2.26 at 18° from c, with a root mean square of 2.47. On their own k-mesh, these sums have 0.47 states per eV and atom at the Fermi level.", "The resistivity times λ is 22.8 × 10⁻¹⁶ Ω m² along b, 25.6 at 23° from [101] and 29.1 at 15° from [10−1], with a harmonic mean of 25.6."]}, "run_times": {"this_property": ["r²SCAN single point with band energies, 24 runs (16 atoms, 320 k-points, spin-polarised): from 70 s (bands at 86 k-points) to 3.2 min (bands at 320 k-points) on 16 vCPUs (AMD EPYC), summing to 58 min.", "BoltzTraP2, band interpolation and Boltzmann transport, 4 runs (16 atoms, 20 bands): from 4 s (216 irreducible k-points) to 15 s (1,496 irreducible k-points) on 4 vCPUs (AMD EPYC), summing to 32 s.", "BoltzTraP2, band interpolation and Boltzmann transport (16 atoms, 20 bands, 4,247 irreducible k-points): 71 s on 32 vCPUs (AMD EPYC).", "Together these used 16 vCPU-hours."]}}